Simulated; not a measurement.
{"formula": "RbPb2F7", "space_group": "Cmmm", "property": "orbital make-up of the electronic states", "method": {"name": "r²SCAN, with Löwdin's projections of the states", "program": "our DFT code", "known_error": "In our tests on 61 crystals, our DFT code and VASP agreed within 0.05 eV on a centre and 1 point on a share nine times in ten, but another choice of orbitals often changes a share by 10 to 60% of itself, and typically moves a centre by 0.1 eV, or by 0.3 for an early metal's d and 0.7 for a metal's p."}, "notes": ["Our DFT code projects the states on free atoms' orbitals, made orthogonal by Löwdin's method, and our own script averages over energy, so counts and shares are approximate.", "A shell's centre is the mean energy of the middle 80% of its filled states, over all its element's atoms, and its marks are the means around their 10% and 90% points. Its count includes its share of the bonds, so a formally empty shell has one too.", "What a shell has below the lowest energy that is counted, as in the 2s bands of N, O and F, is left out, so its count can be short.", "Energies are from the Fermi level, and states are counted down to −12 eV, or −17 for Rb 4p and Pb 6s. A shell may have gaps between its marks, so its centre is a mean and needn't be a level. Weight in a distant band can pull a mark far out, and the centre too.", "Densities of states are of both spins, and are converged to about 5%, except beside narrow peaks and in dips. Those at the Fermi level are averaged over about 0.1 eV, so beside a steep edge they take in its tail.", "The empty d shell of Rb isn't projected on, though those of Ca, Sr and Ba are. So the other atoms' figures take in part of that weight, and can read up to about a fifth higher than they would beside one of those three.", "The rest of the states lies in shells that aren't named, such as most elements' outer s, or in no orbital, as between the atoms. Most metals' empty p shells aren't projected on, so their neighbours' counts and shares take in part of that weight.", "These states are calculated without spin–orbit coupling, which would split Pb 6p and Rb 4p."], "caution": "The crystal's structure or ground state is in some doubt; see the notes after the results.", "structure": {"cell": {"a": 7.209, "b": 11.476, "c": 4.443}, "sites": [["Rb", "2a", 0, 0, 0], ["Pb", "4j", 0, 0.3056, 0.5], ["F", "2c", 0.5, 0, 0.5], ["F", "4i", 0, 0.2909, 0], ["F", "8q", 0.1874, 0.1438, 0.5]], "relaxed_in": "r²SCAN", "starting_structure": "a calculated one from the Alexandria database"}, "values": {"filled_shells": {"Rb 4p": {"electrons_per_atom": 6.0, "centre_eV": -9.43, "lower_mark_eV": -9.5, "upper_mark_eV": -9.3}, "Pb 6s": {"electrons_per_atom": 1.4, "centre_eV": -6.0, "lower_mark_eV": -8.9, "upper_mark_eV": -0.3}, "Pb 6p": {"electrons_per_atom": 0.7, "centre_eV": -5.06, "lower_mark_eV": -6.2, "upper_mark_eV": -3.7}, "F 2p": {"electrons_per_atom": 5.6, "centre_eV": -3.97, "lower_mark_eV": -5.8, "upper_mark_eV": -3.1}}, "states_at_the_fermi_level_per_eV_per_atom": 0.23, "mean_states_per_eV_per_atom_in_ranges_from_the_fermi_level": {"−1.5 to 0 eV": 0.12, "−0.3 to 0 eV": 0.21, "0 to 0.3 eV": 0.24, "0 to 1.5 eV": 0.13}, "shares_at_the_fermi_level_percent": {"F 2p": 49, "Pb 6s": 45, "Pb 6p": 3, "the rest": 4}, "states_at_the_fermi_level_per_eV_per_atom_of_its_element": {"Pb 6s": 0.53, "Pb 6p": 0.032, "F 2p": 0.16}}, "ground_state": {"method": "r²SCAN", "program": "our DFT code", "energy_above_hull_meV_per_atom": 92, "magnetic_order": "none"}, "notes_on_the_results": {"notes": ["Within 1.5 eV of the Fermi level the density of states, per eV and atom and averaged over about 0.1 eV, is highest (0.24) at +0.10 eV. It stays above half of that from −0.47 to +0.58 eV. Within 1.5 eV of the Fermi level it is lowest (0.021) at the upper end of that range.", "The remaining notes are on the crystal's structure and ground state.", "In our runs, under 1% of the halogen-rich crystals that began from a measured structure were metals without moments. So the real crystal may distort, split its valences or take moments, and have a gap, though HSE06 seldom opened one in such a metal's own structure."]}, "run_times": {"this_property": ["Our DFT code, r²SCAN single point with density of states (10 atoms, 288 k-points, 1,815-point k-mesh for the density of states): 24 s on 16 vCPUs (Intel Xeon)."]}}